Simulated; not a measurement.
{"formula": "MgMn4Ta4Nb4O24", "space_group": "P1", "property": "electric field gradients and quadrupole couplings", "method": {"name": "r²SCAN+U (U = 1.7 eV on Mn)", "program": "dft", "known_error": "In our tests on 74 crystals, none a known magnet or with a U, 83 quadrupole couplings lay typically 10% from the measured ones, but small ones can be far off, and in four salts with nearly degenerate d orbitals Fe's Mössbauer splittings were mostly 1.6 to 3 times too large."}, "notes": ["The gradients are for atoms at rest. Vzz is the tensor's principal value of largest size. A coupling is the size of eQVzz/h, for the isotope's tabulated quadrupole moment Q (Stone, IAEA, INDC(NDS)-0833, 2021). A site's number counts its element's sites in the structure's order.", "Spin–orbit coupling is left out, which can move the gradients at and beside Ta. In our tests it moved some heavy elements' by next to nothing, and Bi's in Bi₂Se₃ by over half.", "The gradients are those of the magnetic state, whose order, uneven filling of the orbitals or slight distortion can give a site a gradient or an asymmetry that the structure's symmetry forbids. Where it makes a site's atoms differ, the largest is given. An NQR line leaves out the hyperfine field of that order, which would split it.", "The remaining notes are on the crystal's structure and ground state.", "In our tests on oxides of divalent Mn or Ni, the gap in r²SCAN with a U was mostly too narrow, by up to 1.8 eV.", "r²SCAN+U can choose the wrong magnetic order, or give one to a crystal that really has none."], "caution": "Some of these results are doubtful; see the notes after them.", "values": {"sites": {"Mg": {"Vzz_1e21_V_per_m2": 0.49, "asymmetry": 0.49, "isotope": "25Mg", "quadrupole_coupling_size_MHz": 2.36, "highest_NQR_line_MHz": 0.679}, "Mn1": {"Vzz_1e21_V_per_m2": -1.32, "asymmetry": 0.96, "isotope": "55Mn", "quadrupole_coupling_size_MHz": 10.5, "highest_NQR_line_MHz": 2.8}, "Mn2": {"Vzz_1e21_V_per_m2": 4.38, "asymmetry": 0.7, "isotope": "55Mn", "quadrupole_coupling_size_MHz": 35.0, "highest_NQR_line_MHz": 9.73}, "Mn3": {"Vzz_1e21_V_per_m2": -2.13, "asymmetry": 0.31, "isotope": "55Mn", "quadrupole_coupling_size_MHz": 17.0, "highest_NQR_line_MHz": 5.0}, "Mn4": {"Vzz_1e21_V_per_m2": 2.79, "asymmetry": 0.65, "isotope": "55Mn", "quadrupole_coupling_size_MHz": 22.3, "highest_NQR_line_MHz": 6.25}, "Ta1": {"Vzz_1e21_V_per_m2": 13.1, "asymmetry": 0.08, "isotope": "181Ta", "quadrupole_coupling_size_MHz": 1007, "highest_NQR_line_MHz": 216}, "Ta2": {"Vzz_1e21_V_per_m2": 14.5, "asymmetry": 0.39, "isotope": "181Ta", "quadrupole_coupling_size_MHz": 1114, "highest_NQR_line_MHz": 235}, "Ta3": {"Vzz_1e21_V_per_m2": 17.4, "asymmetry": 0.44, "isotope": "181Ta", "quadrupole_coupling_size_MHz": 1332, "highest_NQR_line_MHz": 280}, "Ta4": {"Vzz_1e21_V_per_m2": 15.3, "asymmetry": 0.23, "isotope": "181Ta", "quadrupole_coupling_size_MHz": 1174, "highest_NQR_line_MHz": 250}, "Nb1": {"Vzz_1e21_V_per_m2": 8.03, "asymmetry": 0.42, "Vzz_axis": "at 20° to its shortest bond (to O)", "isotope": "93Nb", "quadrupole_coupling_size_MHz": 62.1, "highest_NQR_line_MHz": 10.2}, "Nb2": {"Vzz_1e21_V_per_m2": 7.44, "asymmetry": 0.15, "Vzz_axis": "at 19° to its shortest bond (to O)", "isotope": "93Nb", "quadrupole_coupling_size_MHz": 57.5, "highest_NQR_line_MHz": 9.57}, "Nb3": {"Vzz_1e21_V_per_m2": 5.53, "asymmetry": 0.6, "Vzz_axis": "at 45° to its shortest bond (to O)", "isotope": "93Nb", "quadrupole_coupling_size_MHz": 42.8, "highest_NQR_line_MHz": 6.93}, "Nb4": {"Vzz_1e21_V_per_m2": 6.7, "asymmetry": 0.38, "Vzz_axis": "at 28° to its shortest bond (to O)", "isotope": "93Nb", "quadrupole_coupling_size_MHz": 51.9, "highest_NQR_line_MHz": 8.54}, "O1": {"Vzz_1e21_V_per_m2": -3.24, "asymmetry": 0.59, "isotope": "17O", "quadrupole_coupling_size_MHz": 2.01, "highest_NQR_line_MHz": 0.568}, "O2": {"Vzz_1e21_V_per_m2": -3.21, "asymmetry": 0.6, "isotope": "17O", "quadrupole_coupling_size_MHz": 1.99, "highest_NQR_line_MHz": 0.562}, "O3": {"Vzz_1e21_V_per_m2": -1.58, "asymmetry": 0.55, "isotope": "17O", "quadrupole_coupling_size_MHz": 0.979, "highest_NQR_line_MHz": 0.279}, "O4": {"Vzz_1e21_V_per_m2": 1.48, "asymmetry": 0.53, "isotope": "17O", "quadrupole_coupling_size_MHz": 0.913, "highest_NQR_line_MHz": 0.261}, "O5": {"Vzz_1e21_V_per_m2": 2.94, "asymmetry": 0.31, "isotope": "17O", "quadrupole_coupling_size_MHz": 1.82, "highest_NQR_line_MHz": 0.535}, "O6": {"Vzz_1e21_V_per_m2": -3.45, "asymmetry": 0.45, "isotope": "17O", "quadrupole_coupling_size_MHz": 2.14, "highest_NQR_line_MHz": 0.619}, "O7": {"Vzz_1e21_V_per_m2": -2.16, "asymmetry": 0.8, "isotope": "17O", "quadrupole_coupling_size_MHz": 1.33, "highest_NQR_line_MHz": 0.365}, "O8": {"Vzz_1e21_V_per_m2": -2.31, "asymmetry": 0.79, "isotope": "17O", "quadrupole_coupling_size_MHz": 1.43, "highest_NQR_line_MHz": 0.392}, "O9": {"Vzz_1e21_V_per_m2": 1.76, "asymmetry": 0.3, "isotope": "17O", "quadrupole_coupling_size_MHz": 1.09, "highest_NQR_line_MHz": 0.32}, "O10": {"Vzz_1e21_V_per_m2": -2.64, "asymmetry": 0.55, "isotope": "17O", "quadrupole_coupling_size_MHz": 1.64, "highest_NQR_line_MHz": 0.466}, "O11": {"Vzz_1e21_V_per_m2": -2.59, "asymmetry": 0.46, "isotope": "17O", "quadrupole_coupling_size_MHz": 1.6, "highest_NQR_line_MHz": 0.462}, "O12": {"Vzz_1e21_V_per_m2": 1.58, "asymmetry": 0.64, "isotope": "17O", "quadrupole_coupling_size_MHz": 0.977, "highest_NQR_line_MHz": 0.275}, "O13": {"Vzz_1e21_V_per_m2": -3.38, "asymmetry": 0.45, "isotope": "17O", "quadrupole_coupling_size_MHz": 2.09, "highest_NQR_line_MHz": 0.605}, "O14": {"Vzz_1e21_V_per_m2": -3.03, "asymmetry": 0.56, "isotope": "17O", "quadrupole_coupling_size_MHz": 1.88, "highest_NQR_line_MHz": 0.534}, "O15": {"Vzz_1e21_V_per_m2": 1.4, "asymmetry": 0.91, "isotope": "17O", "quadrupole_coupling_size_MHz": 0.867, "highest_NQR_line_MHz": 0.233}, "O16": {"Vzz_1e21_V_per_m2": -3.07, "asymmetry": 0.65, "isotope": "17O", "quadrupole_coupling_size_MHz": 1.9, "highest_NQR_line_MHz": 0.534}, "O17": {"Vzz_1e21_V_per_m2": 1.95, "asymmetry": 0.95, "isotope": "17O", "quadrupole_coupling_size_MHz": 1.21, "highest_NQR_line_MHz": 0.322}, "O18": {"Vzz_1e21_V_per_m2": 4.47, "asymmetry": 0.49, "isotope": "17O", "quadrupole_coupling_size_MHz": 2.77, "highest_NQR_line_MHz": 0.797}, "O19": {"Vzz_1e21_V_per_m2": -2.5, "asymmetry": 0.37, "isotope": "17O", "quadrupole_coupling_size_MHz": 1.55, "highest_NQR_line_MHz": 0.453}, "O20": {"Vzz_1e21_V_per_m2": -2.74, "asymmetry": 0.61, "isotope": "17O", "quadrupole_coupling_size_MHz": 1.69, "highest_NQR_line_MHz": 0.478}, "O21": {"Vzz_1e21_V_per_m2": 1.86, "asymmetry": 0.63, "isotope": "17O", "quadrupole_coupling_size_MHz": 1.15, "highest_NQR_line_MHz": 0.323}, "O22": {"Vzz_1e21_V_per_m2": 1.67, "asymmetry": 0.51, "isotope": "17O", "quadrupole_coupling_size_MHz": 1.03, "highest_NQR_line_MHz": 0.296}, "O23": {"Vzz_1e21_V_per_m2": -3.8, "asymmetry": 1.0, "isotope": "17O", "quadrupole_coupling_size_MHz": 2.35, "highest_NQR_line_MHz": 0.622}, "O24": {"Vzz_1e21_V_per_m2": 3.64, "asymmetry": 0.92, "isotope": "17O", "quadrupole_coupling_size_MHz": 2.26, "highest_NQR_line_MHz": 0.605}}}, "structure": {"cell": {"a": 5.094, "b": 5.906, "c": 14.607, "alpha": 90.69, "beta": 91.23, "gamma": 90.57}, "sites": [["Mg", "1a", 0, -0.0175, -0.0022], ["Mn", "1a", 0.0206, 0.3657, 0.6547], ["Mn", "1a", 0.52, 0.2183, 0.1488], ["Mn", "1a", 0.5225, 0.7087, 0.6542], ["Mn", "1a", 0.9733, 0.8625, 0.1798], ["Ta", "1a", 0.0611, 0.4577, 0.9898], ["Ta", "1a", 0.5021, 0.2119, 0.495], ["Ta", "1a", 0.5484, 0.2309, 0.8213], ["Ta", "1a", 0.9936, 0.362, 0.3251], ["Nb", "1a", 0.0459, 0.8799, 0.8039], ["Nb", "1a", 0.4828, 0.7177, 0.3217], ["Nb", "1a", 0.5108, 0.7062, 0.9926], ["Nb", "1a", 0.9972, 0.8599, 0.497], ["O", "1a", 0.1632, 0.6666, 0.4036], ["O", "1a", 0.1727, 0.1673, 0.4137], ["O", "1a", 0.179, 0.6642, 0.7312], ["O", "1a", 0.1755, 0.7301, 0.0676], ["O", "1a", 0.1761, 0.2316, 0.0673], ["O", "1a", 0.2158, 0.145, 0.7506], ["O", "1a", 0.3072, 0.4422, 0.2603], ["O", "1a", 0.3251, 0.9389, 0.5572], ["O", "1a", 0.3507, 0.9214, 0.2439], ["O", "1a", 0.3365, 0.9398, 0.9019], ["O", "1a", 0.3548, 0.4371, 0.8978], ["O", "1a", 0.3651, 0.4162, 0.5746], ["O", "1a", 0.6667, 0.9086, 0.4156], ["O", "1a", 0.6745, 0.4026, 0.4064], ["O", "1a", 0.6832, 0.4263, 0.7385], ["O", "1a", 0.6855, 0.9467, 0.0747], ["O", "1a", 0.7055, 0.9499, 0.7549], ["O", "1a", 0.6985, 0.4759, 0.0548], ["O", "1a", 0.804, 0.6299, 0.2641], ["O", "1a", 0.8268, 0.1348, 0.559], ["O", "1a", 0.8457, 0.1628, 0.2425], ["O", "1a", 0.8624, 0.6584, 0.5749], ["O", "1a", 0.8589, 0.2024, 0.9034], ["O", "1a", 0.8759, 0.7188, 0.9113]], "relaxed_in": "r²SCAN+U (U = 1.7 eV on Mn)", "starting_structure": "a calculated one from the Materials Project"}, "ground_state": {"method": "r²SCAN+U", "program": "dft", "energy_above_hull_meV_per_atom": 58, "magnetic_order": "antiferromagnetic", "kind_of_order_is_decided_in_this_method": false}, "notes_on_the_results": {"notes": ["By Löwdin's projections, Nb1's d orbitals hold 3.09 electrons, and dxy + dx²−y² − (dxz + dyz)/2 − dz² is −0.09, with z along the axis of Vzz; Nb2's d orbitals hold 3.05 electrons, and dxy + dx²−y² − (dxz + dyz)/2 − dz² is −0.09, with z along the axis of Vzz; Nb4's d orbitals hold 3.03 electrons, and dxy + dx²−y² − (dxz + dyz)/2 − dz² is −0.04, with z along the axis of Vzz. These counts move charge from anions to cations, so they compare only between sites with like neighbours, and to about 0.03 electron. A positive imbalance makes Vzz more positive, but uneven p orbitals, which aren't counted, often outweigh it.", "Where the asymmetry is near 1, Vzz's sign and axis say little.", "The remaining notes are on the crystal's structure and ground state.", "The magnetic order is undecided, since the lowest states are too close to rank with confidence."]}, "run_times": {"this_property": ["r²SCAN+U single point with electric field gradients (74 atoms, 48 k-points, spin-polarised): 15 min on 16 vCPUs (AMD EPYC).", "r²SCAN+U single point (74 atoms, 48 k-points, spin-polarised): 16 min on 16 vCPUs (AMD EPYC).", "Together these used 8.3 vCPU-hours."]}}